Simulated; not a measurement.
{"formula": "Na4CdU3N8", "space_group": "R-3m", "property": "point defect", "of": {"defect": "Nb on U's site"}, "method": {"name": "HSE06 supercell at one k-point, with the atoms held where r²SCAN left them after a search in PBEsol, and corrected for its size", "program": "VASP 6.6.1, with our DFT code for the band gap and the permittivities, and pydefect 0.10.1 for the correction"}, "notes": ["Charges from +3 to −1 were calculated, in a supercell of 64 atoms whose images lie 9.7 Å apart. There, at one mean-value k-point, away from Γ, VASP relaxed 17 defect structures with PBEsol, and then, with r²SCAN, the best at each charge that the defect held. A relaxation stops, often at its first step in the second functional, once it is predicted to gain under 4 meV more in the first or 8 meV in the second, and that gain is counted. One that runs out of steps may have up to 50 meV left. The size correction (after Kumagai and Oba) uses a static permittivity of 9 to 30 by axis.", "Where Nb has a partly filled d or f shell, its levels are less sure, since its structures and spins come from semilocal functionals, and a hybrid too can misplace such a shell. Much of the conduction-band bottom lies on U, whose 5f levels r²SCAN misplaces, so the defect's levels are less sure than usual.", "Each charge's spin was chosen at a k-point that splits degenerate levels, and in PBEsol unless another came close there, so a higher one may be the true one. Only the nearest neighbours are listed, so longer bonds may be left out.", "The remaining notes are on the crystal's structure and ground state.", "One of its competing phases is an azide, and r²SCAN makes azides too stable beside N₂. So an azide can seem stable though the real one would release energy by giving off N₂.", "In our tests against measurement, r²SCAN bound U₂N₃ too strongly, by 0.12 to 0.15 eV per atom, though it had UN's formation energy right.", "With spin–orbit coupling a gap in r²SCAN is usually too narrow, so it needn't be nearer the real one than the gap without."], "caution": "Some of these results are doubtful; see the notes after them.", "structure": {"cell": {"a": 6.901, "c": 16.82}, "sites": [["Na", "3a", 0, 0, 0], ["Na", "9e", 0.5, 0, 0], ["Cd", "3b", 0, 0, 0.5], ["U", "9d", 0.5, 0, 0.5], ["N", "6c", 0, 0, 0.23], ["N", "18h", 0.1482, 0.8518, 0.1037]], "relaxed_in": "r²SCAN", "starting_structure": "a calculated one from the Alexandria database"}, "values": {"host_band_gap_eV": 2.27, "stable_charges": null, "transition_levels": [{"charges": "+3/-1", "above_valence_band_eV": null, "below_conduction_band_eV": null}]}, "ground_state": {"method": "r²SCAN", "program": "our DFT code", "energy_above_hull_meV_per_atom": 27, "magnetic_order": "none"}, "notes_on_the_results": {"notes": ["VASP then ran HSE06 on four of the defect's structures and on the perfect cell, with the atoms held. Those are the states that were stable in r²SCAN or might become so, with any other spin that lay lowest in PBEsol but that neither of the two could hold, and the hybrid hasn't tested any other charge. The valence-band top is the perfect cell's highest level, moved by r²SCAN's step from its k-point to the true top, and the gap of 2.3 eV is HSE06's by our DFT code. These values leave out spin–orbit coupling, which narrows the ground state's gap by 0.21 eV.", "As the Fermi level rises through the gap, the defect's charge seems to go from +3 to −1. (+3/−1) isn't settled: at a charge of 0, the search for a trapped hole found only one that has at most a quarter of its orbital on any one atom, and whose depth this method can't give. Whatever that state's energy, the charges +1 and −1 cross 0.49 eV above the valence-band top and 1.79 eV below the conduction-band bottom, so the acceptor level is at least that deep. The charge of +3 may not be stable at all, since the state at a charge of 0 may lie lower.", "Counting from the valence-band top, the study from r²SCAN's energies, in the same gap, has (+3/−1) unsettled at 0.52 eV.", "At a charge of −1, it has 6 N at 2.14 to 2.21 Å, where U had 6 N at 2.17 to 2.26 Å. At a charge of +3, with two unpaired electrons and 61% of the atoms' spin on two N, it has 5 N at 1.89 to 2.24 Å, where U had 6 N at 2.17 to 2.26 Å (of which 1 N is now 2.83 Å away), and lies 0.4 Å off the site, and one N atom has moved 2.2 Å off its site, and two N have formed a bond of 1.25 Å.", "At a charge of +2, HSE06 leaves a force of 0.7 eV/Å, net of any in the perfect cell, on an atom of a localised state that misses being stable by 0.02 eV, so that state might gain up to some tenths of an eV by relaxing.", "These further numbers aren't settled. By HSE06's own states, at +3, +2, +1 and −1, (+3/−1) lies 0.68 eV above the valence-band top.", "In r²SCAN another spin lay about as low at a charge of +3. The hybrid may not have been run with that spin, so such a charge may be more stable than it seems here.", "The remaining notes are on the crystal's structure and ground state.", "At its size, the gap in r²SCAN is typically 20 to 40% too narrow, by our tests, and can be under half the real one."], "on_the_method": {"known_error": "Only two deep acceptors' levels were checked, which were 0.06 and 0.13 eV deeper than measured."}}, "run_times": {"this_property": ["Our DFT code, r²SCAN single point (16 atoms, 50 k-points): 9 s on 4 vCPUs (Intel Xeon).", "Our DFT code, HSE06 single point (16 atoms, 4×4×4 k-mesh): 36 s on 16 vCPUs (Intel Xeon).", "Our DFT code, r²SCAN single point with band energies (16 atoms, 108 k-points, bands at 4 k-points): 18 s on 4 vCPUs (Intel Xeon).", "Our DFT code, r²SCAN DFPT Γ-point phonons, permittivity and Born charges with their ground state (16 atoms, 98 k-points, 256-point k-mesh for the field's response in a reduced basis): 19 min on 16 vCPUs (Intel Xeon).", "pydefect, finite-size charge corrections, 27 runs: 2 to 7 s each on 4 vCPUs, summing to 70 s.", "Its runs, timed or not, include those on the perfect crystal, and the semilocal search for the defect's structures."]}}